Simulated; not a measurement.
{"formula": "FePtSb6", "space_group": "C2/m", "property": "refractive index and optical absorption", "method": {"name": "r²SCAN+rVV10 by independent particles, moved to HSE06's gap, without excitons, local fields, phonons or spin–orbit coupling", "program": "dft", "known_error": "In our tests on 54 crystals with direct gaps over 1.2 eV, it missed the refractive index measured below the gap by 3% on average, while Abbe numbers were about a quarter too high, and absorption near the edge was often only half the measured."}, "notes": ["If p, d or f levels of Pt and Sb form a band edge, spin–orbit coupling mixes them, which can shrink the spread between polarisations.", "The onsets share the error of HSE06's gap. In our tests on eight compounds of Cr, Fe, Co or Ni without moments, HSE06's gap was always wider than the measured one, by 0.5 to 2.3 eV, about as much as it lay above plain r²SCAN's.", "The remaining notes are on the crystal's structure and ground state.", "Without spin–orbit coupling, a narrow gap in r²SCAN+rVV10 of a compound of Sb, Te, Hg or Tl can be too wide as well as too narrow."], "caution": "Some of these results are doubtful; see the notes after them.", "structure": {"cell": {"a": 13, "b": 9.189, "c": 9.207, "beta": 134.86}, "sites": [["Fe", "4e", 0.25, 0.25, 0], ["Pt", "4f", 0.25, 0.25, 0.5], ["Sb", "4i", 0.151, 0, 0.3014], ["Sb", "4i", 0.1745, 0, 0.0148], ["Sb", "8j", 0.0099, 0.3442, 0.8478], ["Sb", "8j", 0.155, 0.1627, 0.6651]], "relaxed_in": "r²SCAN+rVV10", "starting_structure": "a calculated one from the Alexandria database"}, "values": {"refractive_index_at_long_wavelengths": 4.77, "electronic_permittivity": 22.8, "refractive_index_at_589_nm": 6.0, "refractive_index_at_589_nm_by_polarisation": {"along b": 5.79, "along c": 6.07, "perpendicular to the bc plane": 6.14}, "birefringence_at_long_wavelengths": 0.164, "birefringence_at_589_nm": 0.352, "abbe_number": null, "onset_of_direct_absorption_at_1_per_μm_eV": 0.75, "onset_above_band_gap_eV": 0.3, "onset_of_direct_absorption_at_10_per_μm_eV": 1.39, "direct_absorption_at_589_nm_per_μm": 48, "efficiency_of_an_ideal_solar_cell_0.5_μm_thick_by_direct_absorption_percent": 10.2}, "ground_state": {"method": "r²SCAN+rVV10", "program": "dft", "energy_above_hull_meV_per_atom": 0, "magnetic_order": "none"}, "notes_on_the_results": {"notes": ["Every transition is moved up by 0.23 eV, which makes the least direct gap 0.52 eV, as in HSE06. The band gap in HSE06 is 0.45 eV, and without phonons nothing is absorbed between the two.", "The transition across r²SCAN+rVV10's least direct gap, at Γ, is allowed: its Kane energy 2|p|²/m is 1.91 eV, as a mean over polarisations. Another strong transition lies only 0.05 eV higher, and isn't counted.", "Some polarisation reaches 1 per μm at 0.60 eV, and at 0.88 eV all of them do, a spread of 0.28 eV. The first polarisation lies nearly perpendicular to the ab plane and the last at 6° from a, 88° apart.", "Up to 8 eV, the mean ε₂, smoothed by 0.1 eV, has a peak of 34 at 2.5 eV.", "Light of 589 nm lies above the direct gap, so the index there is the real part of a complex one, which we haven't tested and which can change fast with the wavelength. The mean index doesn't rise from 656 nm to 486, where it is 6.06 and 5.17, so it has no Abbe number.", "Sunlight (AM1.5G) offers 66.8 mA/cm² above the band gap of 0.45 eV, of which a film 500 nm thick on a mirror, with no reflection at its front, absorbs 57.3 by direct transitions. With only the radiative loss of a perfect absorber with that gap, a film's efficiency would be 10.2%.", "If this gap lies between the filled and the empty d levels of Fe, HSE06 may overstate it, since in pyrite it sets such levels over 1 eV farther apart than GW does (Zhang and Jiang, 2021, Front. Chem. 9, 747972). The onsets would then be too high, and the index too low."]}, "run_times": {"this_property": ["HSE06 single point with band energies, 2 runs (16 atoms, 32 k-points): 32 s (bands at 2 k-points) and 39 s (bands at 5 k-points) on 16 vCPUs (AMD EPYC).", "r²SCAN+rVV10 single point with independent-particle optics (16 atoms, 105 k-points, 216 bands, k·p interpolation between the k-points): 58 s on 16 vCPUs (Intel Xeon).", "r²SCAN+rVV10 single point with independent-particle optics (16 atoms, 105 k-points, 1 k-point for the optics, 41 empty bands): 29 s on 16 vCPUs (AMD EPYC).", "Together these used 42 vCPU-minutes."]}}